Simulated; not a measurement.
{"property": "core-level binding energies and their shifts (XPS)", "surface": "hydroxylated monoclinic ZrO₂(-111), with 4.5 bridging OH per nm²", "species": "pyrrole (pyrrole), adsorbed whole. 1 of its C is bonded to 1 Zr of the surface. It donates 1 hydrogen bond.", "structure_from": "r²SCAN+rVV10 in our DFT code relaxed it, after a search with a learned potential. It's the lowest structure found in which the adsorbate stays whole, and its reactions, which may lead lower, weren't searched for. In that functional it lies at -1.00 eV from the clean slab and the free adsorbate.", "series": ["Core levels after adsorption of aromatic rings on hydroxylated monoclinic ZrO₂(-111), with 4.5 bridging OH per nm², changing the ring", "Core levels after adsorption of pyrrole on hydroxylated crystalline oxides, changing the oxide"], "slab": "The slab was cut from the bulk crystal, with 3 trilayers, of which the lowest is held. Water was split on it, at places that were sought with the learned potential PET-MAD and ranked in r²SCAN+rVV10. Its back has the same ending, which is held too. Here its cell has 17 H, 78 O, 36 Zr, 4 C and N in all, on 1.33 nm², which makes 0.75 of the added species per nm². Every OH bridges two Zr, whereas half of those on the like face of HfO₂ are terminal, so the two differ in their sites as well as their cation.", "definition": "A binding energy is the energy that takes one electron out of that atom's core shell, with the other electrons relaxed and the nuclei held, as in the main line of an X-ray photoelectron spectrum (XPS). It counts from the clean face's vacuum level, with the substrate's own lines held where they are on the clean face, as spectra are aligned in practice. A measured spectrum counts from the sample's Fermi level, and so lies several eV lower, so it's the distances between the lines here, the substrate's included, that compare with one. A shift is this line less the other, so that a positive one is a higher binding energy. Its initial-state part is the change in the depth of the shell's Kohn–Sham level without a hole, and its final-state part is the rest, which is negative where the hole is better screened. Satellites, multiplets and vibrations are left out.", "method": "Plane-wave PAW DFT in VASP 6.6.1, in r²SCAN, HSE06 and PBEsol, all on that one structure, with a cutoff of 450 eV, real-space projectors, Gaussian smearing of 0.05 eV, the Γ point, and the Coulomb kernel cut off across the vacuum. The PAW files are H, O, Zr_sv, C and N_GW. Each energy is the difference of two self-consistent total energies, with and without the hole (ΔSCF). The hole is spherical and has no spin, and the rest of the core is frozen. The runs have no spin. The electron leaves the slab. Our own classical correction turns the thin slab, with a hole in every cell, into a thick solid with one hole. It treats the hole as a charge in a layered dielectric (after Komsa and Pasquarello, Phys. Rev. Lett. 110, 095505, 2013), whose permittivity is the slab's own answer to a field in r²SCAN. With a hole the bands' fillings are held, with few or no empty bands, so VASP's warnings of too few bands and of their order are expected. The energy is minimised until a step gains under 3 meV, or for at most 16 steps (twice, if those still gain over 30), in PBEsol from the ground state's orbitals, and then in each other functional from the last one's. That aims at the state which grows out of the ground state, though where the hole pulls an empty level down, electrons can drift into it. Charges are Bader's, from critic2, and count the hole's own. They're only a rough guide to a shift, since a hole makes its atom's basin swell, and the border between two atoms of one element moves easily. So a species' gain of Bader electrons overstates what the hole draws from the slab, most of all where its atom is bonded to the surface. A bond here is a distance within about 0.4 Å of the sum of two covalent radii.", "scale": "The calculation gives only differences, so each functional is made to match one measured line of each element, which no shift depends on: C 1s at 290.84 eV in CH4 gas (as given by Wang and Chong, 2025); N 1s at 405.52 eV in NH3 gas (as given by Jana and Herbert, 2023); Zr 3d5/2 at 178.8 eV from the Fermi level in zirconium (as given by the X-Ray Data Booklet), with HSE06 made to match r²SCAN on ZrCl4 gas instead; O 1s at 539.9 eV in H2O gas (as given by Ozaki et al., 2016). ", "known_errors": "Our lab check was on OH, water and small molecules on oxides, half of them on TiO₂. r²SCAN missed 14 measured shifts between two lines of one element in one sample by 0.30 eV on average, or 11% of their mean size (HSE06 by 0.31 eV and PBEsol by 0.29 eV), and by 1.1 at most, and had the right sign in 14 of the 14 of 0.2 eV or more. It missed 4 distances between lines of unlike elements by 0.34 eV on average, or 0.16% (HSE06 by 0.26 eV and PBEsol by 0.53 eV), and by 0.5 at most. That met our own marks. It had no case like this one, with such a species on this sort of substrate, so these values' errors may be larger. A transition metal's own line in a compound is less sure: r²SCAN missed 6 measured shifts of Ti, Cr, Fe and Co between gases by 0.45 eV on average, or 18% (HSE06 by 0.30 eV). The scale of Zr is set in a metallic crystal, and carries over to other materials less well. On such scales r²SCAN's binding energies of gases were off from measurements by -0.1 to +0.1 eV for Sn, -1.2 to -0.3 eV for Ti, -1.1 to -0.3 eV for Cr, +0.3 to +0.4 eV for Fe and +0.2 to +0.9 eV for Co (at most 0.3%), and no other element was tested. A distance between such a line and another element's has that error too, and shifts between like compounds should be surer. On the molecules by which we chose the PAW files, r²SCAN's shifts differed on average from those of all-electron PySCF, whose whole core relaxes, by 0.05 eV for C (1%; 10 molecules; 0.03 eV in the final-state part alone), 0.04 eV for N (1%; 8 molecules; 0.02 eV in the final-state part alone), 0.05 eV for Zr (2%; 4 molecules; 0.05 eV in the final-state part alone) and 0.03 eV for O (2%; 8 molecules; 0.05 eV in the final-state part alone). In tests on a few insulators and semiconductors, a line moved by 0.03 eV on average and 0.16 at most with the holes twice as far apart, at the same coverage (21 holes, in PBEsol); by 0.03 eV on average and 0.10 at most with a thicker slab (9 holes, in PBEsol); by 0.01 eV on average and 0.08 at most with a finer k-mesh (15 holes, in PBEsol); by 0.03 eV on average and 0.13 at most with a cutoff of 600 eV and exact projectors (9 holes, in r²SCAN). Between our thin slabs of one compound, the distance of the substrate's own lines from each other varies by up to about 0.4 eV (0.7 in SrTiO₃). No shift of a surface species from a free molecule was checked against measurements, and such a one also has the error of the face's vacuum level. The lines are for this coverage, and include the field of the species in the other cells. In three PBEsol tests outside metals, a quarter of the coverage moved a line by 0.14 to 0.37 eV, or 14 to 27% of the species' change to the vacuum level. A line also depends on its structure: bonds 0.02 Å shorter moved one molecule's Hf 4f by 0.22 eV.", "substrate": {"about": "Its own lines are of a hole on one atom near the clean slab's middle, which is only 5 Å under its outermost atoms, moved by their initial-state shifts to the mean of that element's atoms there.", "binding_energy_eV": {"Zr 3d5/2": {"r²SCAN": 186.1, "HSE06": 186.12, "PBEsol": 185.78}, "O 1s": {"r²SCAN": 534.66, "HSE06": 534.63, "PBEsol": 534.83}}, "standard_deviation_of_those_atoms'_levels_in_r²SCAN_eV": {"Zr": 0.05, "O": 0.22}, "electronic_permittivity_in_the_slab's_middle_in_r²SCAN": 4.9, "change_of_the_vacuum_level_from_the_clean_face's_in_r²SCAN_eV": -0.03}, "lines": [{"line": "C 1s", "atom": "C1", "which_is": "C in pyrrole, bonded to H, N and C, and to Zr of the surface", "atoms_like_it_with_itself": 1, "bond_lengths_ang": {"H": [1.08], "N": [1.37], "C": [1.39], "surface Zr": [2.88]}, "height_over_the_clean_face's_outermost_heavy_atom_ang": 1.2, "binding_energy_eV": {"r²SCAN": 289.76, "HSE06": 289.82, "PBEsol": 289.8}, "shifts": [{"from": "free pyrrole's C bonded to H, N and C", "eV": {"r²SCAN": -1.0, "HSE06": -0.99, "PBEsol": -1.04}, "initial-state_part_in_r²SCAN_eV": 0.29, "final-state_part_in_r²SCAN_eV": -1.29}], "in_r²SCAN": {"bader_charge_without_and_with_the_hole_e": [0.23, -0.82], "species'_gain_of_bader_electrons_with_the_hole": 0.12, "correction_for_the_hole's_images_already_included_eV": 2.7}}, {"line": "N 1s", "atom": "N2", "which_is": "N in pyrrole, bonded to H and 2 C", "atoms_like_it_with_itself": 1, "bond_lengths_ang": {"H": [1.02], "C": [1.36, 1.37]}, "hydrogen_bonds": ["donated to O, 1.85 Å from the H"], "height_over_the_clean_face's_outermost_heavy_atom_ang": 1.4, "binding_energy_eV": {"r²SCAN": 404.79, "HSE06": 404.83, "PBEsol": 404.8}, "shifts": [{"from": "free pyrrole's N bonded to H and 2 C", "eV": {"r²SCAN": -1.38, "HSE06": -1.35, "PBEsol": -1.44}, "initial-state_part_in_r²SCAN_eV": 0.08, "final-state_part_in_r²SCAN_eV": -1.46}], "in_r²SCAN": {"bader_charge_without_and_with_the_hole_e": [-1.39, -1.28], "species'_gain_of_bader_electrons_with_the_hole": 0.13, "correction_for_the_hole's_images_already_included_eV": 2.7}}, {"line": "C 1s", "atom": "C3", "which_is": "C in pyrrole, bonded to H, N and C", "atoms_like_it_with_itself": 1, "bond_lengths_ang": {"H": [1.08], "N": [1.36], "C": [1.38]}, "height_over_the_clean_face's_outermost_heavy_atom_ang": 2.1, "binding_energy_eV": {"r²SCAN": 290.0, "HSE06": 290.07, "PBEsol": 290.02}, "shifts": [{"from": "free pyrrole's C bonded to H, N and C", "eV": {"r²SCAN": -0.76, "HSE06": -0.74, "PBEsol": -0.82}, "initial-state_part_in_r²SCAN_eV": 0.5, "final-state_part_in_r²SCAN_eV": -1.26}], "in_r²SCAN": {"bader_charge_without_and_with_the_hole_e": [0.34, -0.75], "species'_gain_of_bader_electrons_with_the_hole": 0.12, "correction_for_the_hole's_images_already_included_eV": 2.74}}, {"line": "C 1s", "atom": "C4", "which_is": "C in pyrrole, bonded to H and 2 C", "atoms_like_it_with_itself": 2, "bond_lengths_ang": {"H": [1.08], "C": [1.38, 1.41]}, "height_over_the_clean_face's_outermost_heavy_atom_ang": 2.4, "binding_energy_eV": {"r²SCAN": 289.12, "HSE06": 289.17, "PBEsol": 289.17}, "shifts": [{"from": "free pyrrole's C bonded to H and 2 C", "eV": {"r²SCAN": -0.77, "HSE06": -0.76, "PBEsol": -0.82}, "initial-state_part_in_r²SCAN_eV": 0.45, "final-state_part_in_r²SCAN_eV": -1.22}], "in_r²SCAN": {"bader_charge_without_and_with_the_hole_e": [0.02, -1.22], "species'_gain_of_bader_electrons_with_the_hole": 0.11, "range_of_the_like_atoms'_initial-state_shifts_from_this_one_eV": [0.0, 0.11], "correction_for_the_hole's_images_already_included_eV": 2.78}}, {"line": "Zr 3d5/2", "atom": "Zr5", "which_is": "surface Zr bonded to 6 O, and to C of the species", "atoms_like_it_with_itself": 1, "bond_lengths_ang": {"O": [2.01, 2.06, 2.09, 2.1, 2.22, 2.33], "species C": [2.88]}, "height_over_the_clean_face's_outermost_heavy_atom_ang": -1.6, "binding_energy_eV": {"r²SCAN": 185.87, "HSE06": 185.89, "PBEsol": 185.58}, "shifts": [{"from": "the substrate's own line", "eV": {"r²SCAN": -0.23, "HSE06": -0.24, "PBEsol": -0.21}, "initial-state_part_in_r²SCAN_eV": -0.27, "final-state_part_in_r²SCAN_eV": 0.04}], "in_r²SCAN": {"bader_charge_without_and_with_the_hole_e": [2.62, 2.66], "correction_for_the_hole's_images_already_included_eV": 2.26}}], "agreement_of_the_functionals": {"shifts_whose_sign_they_agree_on": 5, "shifts_whose_sign_they_disagree_on": 0, "their_mean_span": "0.06 eV, or 7% of the shifts' mean size"}, "clean_face's_top_atoms'_binding_energies_in_r²SCAN_eV": ["Zr bonded to 7 O, 1.2 Å deep: 186.55", "Zr bonded to 6 O, 1.7 Å deep: 185.88", "Zr bonded to 7 O, 2.0 Å deep: 186.24"], "structure": {"about": "In Å, with z along the outward normal. The atoms with lines are numbered, and the rest of the species and the slab's nearest atoms follow.", "cell_ang": [[11.97, 0.0, 0.0], [-4.981, 11.115, 0.0], [0.0, 0.0, 23.0]], "atoms": ["C1 0.00 0.00 0.00", "N2 -1.22 0.61 0.18", "C3 -2.05 -0.22 0.85", "C4 -1.37 -1.40 1.12", "Zr5 -0.21 -0.49 -2.83", "C -0.07 -1.25 0.59", "H -1.77 -2.26 1.63", "H 0.73 -1.97 0.62", "H 0.83 0.56 -0.41", "H -1.44 1.55 -0.17", "H -3.05 0.08 1.12", "O -1.81 3.05 -1.19", "O -0.26 -0.86 -4.80", "O -0.61 1.52 -2.56", "O -1.49 -2.01 -2.19", "O 1.78 0.14 -2.99", "O 1.05 -2.27 -2.43", "H -3.86 -0.68 -0.92", "O -2.37 0.00 -3.56", "O 1.89 2.51 -1.50", "H -2.27 3.79 -0.79", "H 3.42 0.15 -0.83", "H 1.75 -4.24 -1.00", "H -2.90 -3.55 -0.84", "H 2.39 3.14 -0.98", "Zr -2.70 2.04 -2.97", "O -4.41 -1.21 -1.51", "O 3.85 -0.62 -1.23", "Zr 2.96 -1.66 -2.94", "Zr -2.01 0.11 -5.67", "Zr -3.28 -1.98 -3.25", "Zr -0.51 -3.91 -2.48", "Zr 0.18 3.52 -2.52"]}, "run_times": ["the ground state of a slab in VASP, in PBEsol and then r²SCAN and then HSE06, with its answer to a field (136 atoms): 4,018 s on 16 vCPUs (AMD EPYC).", "a core hole of a slab in VASP, in PBEsol and then r²SCAN and then HSE06, 5 runs (136 atoms): 1,517 to 1,985 s each on 16 vCPUs (AMD EPYC, Intel Xeon)."]}